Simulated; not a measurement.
{"formula": "Sr2CoWO6", "space_group": "C2/m", "property": "band gap and magnetic moments under pressure", "method": {"name": "r²SCAN+U (U = 2.3 eV on Co and 3 eV on W), from cells of slightly less and more volume with the shape and atoms relaxed, at 0 K", "program": "dft", "known_error": "In our tests of r²SCAN on nine mostly stiff crystals without moments, the gap's dE/d ln V was on average 1.0 eV from the measured one and its dE/dP 7 meV per GPa, though a soft crystal's error per GPa can be many times that, and those tests say nothing of a magnet's slopes."}, "notes": ["The slopes leave out spin–orbit coupling, which can change them.", "The remaining notes are on the crystal's structure and ground state.", "A measured crystal that otherwise matches it is reported with a distortion to a lower symmetry, which the calculated one lacks.", "In our tests on oxides, the gap in r²SCAN with a U missed measured ones by 0.5 eV on average, and was about as often too wide as too narrow.", "r²SCAN+U can choose the wrong magnetic order, or give one to a crystal that really has none.", "With a U, an order of the d orbitals can distort a crystal far more than it really does."], "caution": "Some of these results are doubtful; see the notes after them.", "structure": {"cell": {"a": 9.717, "b": 5.596, "c": 5.647, "beta": 125.52}, "sites": [["Sr", "4i", 0.2512, 0, 0.7556], ["Co", "2a", 0, 0, 0], ["W", "2d", 0, 0.5, 0.5], ["O", "4i", 0.2608, 0, 0.3175], ["O", "8j", 0.03, 0.2595, 0.7683]], "relaxed_in": "r²SCAN+U (U = 2.3 eV on Co and 3 eV on W)", "starting_structure": "a calculated one from the Materials Project"}, "values": {"gap_slope_with_pressure_meV_per_GPa": -25.5, "gap_slope_with_log_volume_eV": 3.8, "least_direct_gap_slope_with_log_volume_eV": 3.16, "log_moment_slope_with_log_volume": 0.0, "hydrostatic_bulk_modulus_GPa": 149}, "ground_state": {"method": "r²SCAN+U", "program": "dft", "energy_above_hull_meV_per_atom": 0, "band_gap_eV": 2.5, "band_gap_with_spin_orbit_eV": 2.48, "magnetic_order": "antiferromagnetic"}, "notes_on_the_results": {"notes": ["With 2% less and more volume (steps of 0.02 in ln V), and the shape and atoms relaxed, in the same magnetic order, the pressure changes by +3.13 and −2.85 GPa, which is a bulk modulus of 149 GPa. Each 1% of volume changes a by 0.35%, b by 0.35% and c by 0.27%, and the angles too.", "The r²SCAN+U gap changes by −77 meV when squeezed and by +75 meV when stretched, so dE/d ln V is 3.80 eV and dE/dP is −25.5 meV per GPa.", "The least direct gap changes by −63 meV when squeezed and by +63 meV when stretched, so its dE/d ln V is 3.16 eV and its dE/dP is −21.2 meV per GPa.", "The integral of the spin density's size, which is 0.30 μB per atom, changes by 0.00% when squeezed and by 0.00% when stretched, so d ln m/d ln V is 0.00.", "Its elastic constants didn't settle whether the structure is mechanically stable, and these results are for it with its symmetry kept.", "The remaining notes are on the crystal's structure and ground state.", "The crystal's relaxation began in space group Fm-3m with 10 atoms in the primitive cell, and didn't keep that symmetry."]}, "run_times": {"this_property": ["r²SCAN+U relaxation in a fixed cell, 7 runs (20 atoms, 192 k-points, spin-polarised): from 37 s (2 steps) to 72 s (4 steps) on 16 vCPUs (AMD EPYC), summing to 5.9 min.", "r²SCAN+U single point with band energies, 3 runs (20 atoms, 192 k-points, spin-polarised): from 34 s to 43 s (both of those: bands at 51 k-points) on 16 vCPUs (AMD EPYC), summing to 1.9 min.", "Together these used 2.1 vCPU-hours."]}}